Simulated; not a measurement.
{"fragment": "H", "formula": "H", "covered_by": "F*, 29 in the cell, or 21.2 a nm²", "face": "γ-TiAl(110)", "about": "Part of a network of reactions for the thermal atomic layer deposition of TiAl on itself. The slab was cut from the crystal at rev-vdW-DF2's lattice (a = 2.808, c = 4.064 Å), and is 8.4 Å thick, with its lowest 57% of atoms held and Al outermost. Its indices are those of the usual four-atom cell, whose a is √2 times that one. In rev-vdW-DF2 it had the lowest surface energy, by only 1 to 3%, of 8 endings of 5 low-index faces that aren't polar, each in its smallest cell, at chemical potentials midway between those of the film's equilibria with its two neighbouring solids. In rev-vdW-DF2's tests of this slab with Cl, CO and an adatom, a finer k-mesh than the energies' moved an energy of adsorption by up to 0.02 eV (1.3%), a wider cell (where the site was the same) by 0.02 eV (1.4%), and more held layers by 0.09 eV (6.0%), where the percentages are of those energies' mean size. The film is taken to be this form of the crystal, though it may grow in another, or be amorphous. The clean slab has no moment in rev-vdW-DF2, but r²SCAN+rVV10 has a magnetic state that is 5 meV an atom lower, which isn't used.", "method": "Plane-wave PAW DFT in our DFT code. rev-vdW-DF2 made the structures and vibrations, from starts that learned potentials proposed, and r²SCAN+rVV10, optB88-vdW and RPBE are single points on those structures. optB88-vdW is close kin to rev-vdW-DF2, so their agreement shows little. RPBE has no dispersion, so it binds large fragments too weakly, to the slab and to each other. A star marks what is adsorbed. Energies are electronic, with no zero-point energy unless they say so. PET-MAD ran with D3 dispersion. The slab is Al48Ti36, with its lowest 48 atoms held, in a cell of 1.37 nm² by 25 Å, with a dipole correction. Its k-mesh is 2×2 shifted for structures and 3×3 for energies, which are extrapolated from a Gaussian smearing of 0.2 eV. Each energy had a search for lower electronic states. rev-vdW-DF2's also tested for a magnet, and the other methods have spin only where it found one. In a bond or a structure the slab's atoms are marked (s) and the layer's (l), and z is from the slab's highest atom under the layer alone. Atoms count as bonded within 1.22 times the sum of their covalent radii plus 0.1 Å, and hollows of different stacking aren't told apart. Wavenumbers are with the slab held still, so by the reduced mass the stretch of a bond to one of its atoms is too low, by up to about half where that atom is much the lighter. The layer is held still too, so the stretch of a heavy atom's bond to one of its light atoms can be several times too low. The layer's copies are spectators, and whatever the equation names is added to them. Every structure has that same count, which stay whole on the slab but are arranged anew, and its energy is taken against the layer alone, as its own search arranged it, which needn't be the lowest way. What is added can squeeze the spectators into the rest of a small cell, which can cost more than on a wide face at this coverage. Only a metal atom that is added, bare or in a complex, may bond to spectators, and not if one of its ligands is their like. Any other bond to one counts as another species, and so as another step. Whether such a layer would form, or last at a process's temperature, isn't tested here.", "the_layer_alone_in_rev-vdW-DF2": {"copies_by_their_bonds": {"F to 2 Al": 15, "F to 1 Al and 2 Ti": 8, "F to 2 Al and 1 Ti": 5, "F to 1 Al": 1}, "copies_under_a_slab_atom": 10, "it_rebuilds_the_face": "It moves atoms of the slab by up to about 1.6 Å."}, "known_errors": ["Against 9 binding energies of H, O and small molecules on Ru, Rh and Ir, derived from measurements, the mean absolute error was 0.33 eV (29% of the mean size) in rev-vdW-DF2, 0.49 (43%) in r²SCAN+rVV10, 0.33 (29%) in optB88-vdW and 0.29 (25%) in RPBE. In rev-vdW-DF2, all of them were too strong. RPBE's error is mostly that of NH₃ and two alkanes, which it binds too weakly or not at all. In rev-vdW-DF2, 7 differences between them of over 0.2 eV (0.61 on average) were 25% off, and 100% had the right sign. So rev-vdW-DF2 missed our pass mark (0.2 eV and 25%, with differences under 50% off and 85% right in sign). Trends between faces are barely tested. No measured case had a halogen, a precursor or a large ligand, or was on Mo or a compound.", "That check is of clean faces. Among spectators only two values were checked, water's binding among O on Ru and CO's barrier to burning among O on Rh (with 0.44 of a layer, against the measured 0.5), and the mean absolute error was 0.18 eV (20% of the mean size) in rev-vdW-DF2, 0.33 (37%) in r²SCAN+rVV10, 0.18 (21%) in optB88-vdW and 0.27 (30%) in RPBE. These are too few for a pass.", "A lower arrangement may exist. A fragment that is no step's reactant has seldom had such a start.", "Of 161 random states and tops on covered faces, a search twice as long from another seed found one lower by over 0.1 eV for 29 (18%), by 1.12 eV at most, and only a higher one for 25. It found one for 1 of the 2 that had none.", "In 14 random cases with no spin in the narrower cells, VASP's r²SCAN+rVV10 gave the saddles' heights over their two ends within 0.008 eV of this program's on average (1.0% of their mean size), and 0.04 eV at worst."], "search": "The learned potential PET-MAD relaxed 124 starts, and then 64 changes to the lowest. Some were set aside, as one of the slab's atoms left its site (37 starts); it bonded to a spectator (3 starts). Another learned potential relaxed the lowest again. DFT relaxed 5 of the proposed structures.", "reaction": "0.5 H2(g) → H*", "its_energy_eV": {"clean": {"rev-vdW-DF2": -0.57, "r²SCAN+rVV10": -0.64, "optB88-vdW": -0.55, "RPBE": -0.4}}, "in_rev-vdW-DF2": {"bonded": "H to 1 Al", "bonded_on_the_clean_face": "H to 1 Al and 2 Ti", "bonds_to_the_slab_Å": {"H1–Al(s)": [1.55]}, "bader_charge_e": -0.67, "work_function_eV": {"the_layer_alone": 4.64, "with_it": 4.89}, "wavenumbers_cm-1": "539 662 1979", "to_the_nearest_spectators_Å": ["H1–F(l) 2.69", "H1–F(l) 2.76", "H1–F(l) 2.86"], "structure_Å": "H1 0.00 0.00 1.76; Al(s) -0.93 0.20 0.53; F(l) -0.10 -1.08 -0.70; F(l) -2.16 1.53 0.96; F(l) -2.17 -1.09 0.25"}, "doubts": ["Some of these results are doubtful; see the notes after them."], "notes_on_the_results": {"doubts": ["H*, with the layer, moves an atom of the slab by about 2.09 Å, so it doesn't simply lie on the face as that was cut.", "In rev-vdW-DF2 1 of 5 starts of H* didn't stay as they were. The lowest of those moved an atom of the surface by 2.2 Å, 0.37 eV below the given state, which may be short-lived.", "The layer itself may not last. In rev-vdW-DF2 a structure of it in which one of the slab's atoms left its site lay 1.05 eV lower, and was set aside."]}, "run_times": ["a search for a fragment's layers with the learned potential PET-MAD (116 atoms): 7,707 s on 16 vCPUs (AMD EPYC).", "anneals by molecular dynamics, and relaxations with a learned potential, and not DFT (113 atoms): 102 s on one shared H100.", "relaxations with a learned potential, and not DFT, 2 runs (113 to 114 atoms): 2 to 3 s each on one shared H100.", "rev-vdW-DF2 relaxation of a slab in our DFT code, 10 runs (113 to 114 atoms): 70 to 220 s each on 16 vCPUs (AMD EPYC).", "rev-vdW-DF2 single point on a slab in our DFT code, with a search for lower electronic states, 5 runs (113 to 114 atoms): 25 to 1,175 s each on 16 vCPUs (AMD EPYC, Intel Xeon).", "a search for a fragment's poses with the learned potential PET-MAD (85 atoms): 54 s on 16 vCPUs (AMD EPYC).", "a search for a fragment's poses among spectators with the learned potential PET-MAD (114 atoms): 1,314 s on 16 vCPUs (Intel Xeon).", "r²SCAN+rVV10 single point on a slab in our DFT code, with a search for lower electronic states, 3 runs (113 to 114 atoms): 222 to 322 s each on 16 vCPUs (AMD EPYC).", "optB88-vdW single point on a slab in our DFT code, with a search for lower electronic states, 3 runs (113 to 114 atoms): 56 to 253 s each on 16 vCPUs (AMD EPYC, Intel Xeon).", "RPBE single point on a slab in our DFT code, with a search for lower electronic states, 3 runs (113 to 114 atoms): 40 to 64 s each on 16 vCPUs (AMD EPYC, Intel Xeon).", "rev-vdW-DF2 force constants of an adsorbate by finite differences in our DFT code (114 atoms): 84 s on 16 vCPUs (AMD EPYC)."]}